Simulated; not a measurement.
{"formula": "Sr2Mn2CuAs2O2", "space_group": "I-4m2", "property": "orbital make-up of the electronic states", "method": {"name": "r²SCAN, with Löwdin's projections of the states", "program": "our DFT code", "known_error": "In our tests on 61 crystals, our DFT code and VASP agreed within 0.05 eV on a centre and 1 point on a share nine times in ten, but another choice of orbitals often changes a share by 10 to 60% of itself, and typically moves a centre by 0.1 eV, or by 0.3 for an early metal's d and 0.7 for a metal's p."}, "notes": ["Our DFT code projects the states on free atoms' orbitals, made orthogonal by Löwdin's method, and our own script averages over energy, so counts and shares are approximate.", "A shell's centre is the mean energy of the middle 80% of its filled states, over all its element's atoms, and its marks are the means around their 10% and 90% points. Its count includes its share of the bonds, so a formally empty shell has one too.", "What a shell has below the lowest energy that is counted, as in the 2s bands of N, O and F, is left out, so its count can be short.", "Energies are from the Fermi level, and states are counted down to −12 eV, or −17 for As 4s. A shell may have gaps between its marks, so its centre is a mean and needn't be a level. Weight in a distant band can pull a mark far out, and the centre too.", "Densities of states are of both spins, and are converged to about 5%, except beside narrow peaks and in dips. Those at the Fermi level are averaged over about 0.1 eV, so beside a steep edge they take in its tail.", "The rest of the states lies in shells that aren't named, such as most elements' outer s, or in no orbital, as between the atoms. Most metals' empty p shells aren't projected on, so their neighbours' counts and shares take in part of that weight.", "The empty d shell of Sr is projected on for the shares, and not for the counts.", "The d shell of Sr is wide enough to take in part of the neighbours' states, so its weight at the Fermi level can be too high.", "The remaining notes are on the crystal's structure and ground state.", "r²SCAN can give a metal moments that are too large, or that the real one lacks, and can choose the wrong order."], "values": {"filled_shells": {"Mn 3d": {"electrons_per_atom": 5.3, "centre_eV": -3.36, "lower_mark_eV": -5.3, "upper_mark_eV": -1.3}, "Cu 3d": {"electrons_per_atom": 9.8, "centre_eV": -2.89, "lower_mark_eV": -4.0, "upper_mark_eV": -1.5}, "As 4s": {"electrons_per_atom": 1.7, "centre_eV": -11.16, "lower_mark_eV": -11.7, "upper_mark_eV": -7.7}, "As 4p": {"electrons_per_atom": 4.5, "centre_eV": -2.98, "lower_mark_eV": -5.1, "upper_mark_eV": -0.8}, "O 2p": {"electrons_per_atom": 5.3, "centre_eV": -4.35, "lower_mark_eV": -6.0, "upper_mark_eV": -2.5}}, "states_at_the_fermi_level_per_eV_per_atom": 0.14, "mean_states_per_eV_per_atom_in_ranges_from_the_fermi_level": {"−1.5 to 0 eV": 0.38, "−0.3 to 0 eV": 0.18, "0 to 0.3 eV": 0.13, "0 to 1.5 eV": 0.19}, "shares_at_the_fermi_level_percent": {"As 4p": 39, "Mn 3d": 27, "O 2p": 10, "Sr 4d": 8, "Cu 3d": 8, "As 4s": 1, "the rest": 6}, "states_at_the_fermi_level_per_eV_per_atom_of_its_element": {"Sr 4d": 0.052, "Mn 3d": 0.17, "Cu 3d": 0.099, "As 4s": 0.006, "As 4p": 0.25, "O 2p": 0.065}}, "structure": {"cell": {"a": 4.059, "c": 18.593}, "sites": [["Sr", "4e", 0, 0, 0.4099], ["Mn", "2a", 0, 0, 0], ["Mn", "2c", 0, 0.5, 0.25], ["Cu", "2d", 0, 0.5, 0.75], ["As", "4e", 0, 0, 0.1706], ["O", "4f", 0, 0.5, 0.5004]], "relaxed_in": "r²SCAN", "starting_structure": "a calculated one from the Materials Project"}, "ground_state": {"method": "r²SCAN", "program": "our DFT code", "energy_above_hull_meV_per_atom": 0, "magnetic_order": "ferrimagnetic"}, "notes_on_the_results": {"notes": ["Within 1.5 eV of the Fermi level the density of states, per eV and atom and averaged over about 0.1 eV, is highest (0.62) at −1.10 eV. Within 1.5 eV of the Fermi level it is lowest (0.091) at +0.55 eV."]}, "run_times": {"this_property": ["Our DFT code, r²SCAN single point with density of states, 2 runs (9 atoms, 9×9×9 k-mesh, 17×17×17 k-mesh for the density of states, spin-polarised): 2.0 min each on 16 vCPUs (AMD EPYC).", "Of these, the runs added for the analysis of the shells (methods run: r²SCAN) used 33 vCPU-minutes.", "Of these, the runs added for the analysis of the Fermi level (methods run: r²SCAN) used 33 vCPU-minutes.", "A calculation may also rest on runs that weren't added for it."]}}